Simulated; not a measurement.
{"formula": "NaScCl4", "space_group": "Pbcn", "property": "large polarons", "method": {"name": "r²SCAN+rVV10, by Fröhlich's model and Feynman's solution of it, from the band masses, the Born charges and the vibrations at Γ, with the response to a field in r²SCAN", "program": "dft", "known_error": "In our tests on six simple semiconductors and halides, the electrons' coupling lay within 20% of the value that follows from measurements in five (listed by Devreese, arXiv:cond-mat/0004497) and was half of it in CuCl (whose measured phonon we took from memory), and holes, edges of d or f bands and compounds of Pb, Bi or Po weren't tested."}, "notes": ["Masses are in electron masses, at the polar phonons' energy from each band edge, and α is the Fröhlich coupling. The model leaves out short-range forces, which can trap a carrier whatever its α.", "Here k is in the reciprocal vectors of the cell that is given.", "The remaining notes are on the crystal's structure and ground state.", "The gap of a halide in r²SCAN+rVV10 is typically 25 to 35% too narrow, by our tests."], "caution": "Some of these results are doubtful; see the notes after them.", "structure": {"cell": {"a": 6.092, "b": 15.35, "c": 6.347}, "sites": [["Na", "4c", 0, 0.1797, 0.25], ["Sc", "4c", 0, 0.4289, 0.25], ["Cl", "8d", 0.2298, 0.4498, 0.574], ["Cl", "8d", 0.239, 0.3205, 0.1038]], "relaxed_in": "r²SCAN+rVV10", "starting_structure": "a measured one from the Crystallography Open Database"}, "values": {"electron_frohlich_coupling": null, "electron_polaron_binding_meV": null, "electron_polaron_mass_m_e": null, "hole_frohlich_coupling": 8.29, "hole_polaron_binding_meV": null, "hole_polaron_mass_m_e": null, "mean_longitudinal_polar_phonon_meV": 33}, "ground_state": {"method": "r²SCAN+rVV10", "program": "dft", "energy_above_hull_meV_per_atom": 1, "magnetic_order": "none"}, "notes_on_the_results": {"notes": ["ε∞ is 2.95 and ε₀ is 6.53, and 1/ε∞ − 1/ε₀, as a mean over directions, is 0.185. The longitudinal polar modes that screen most lie between 11 and 48 meV. One mean stands for them only roughly.", "Electrons, at a point near k = (0, 0, 0.47): by our interpolation, one of their bands is flat, or curves the other way, in some direction, so no mass is given, and the model isn't applied.", "Holes, at Γ: the conductivity mass is 4.7, and α uses ⟨√m⟩² = 4.3. Summed over the polar modes, α is 8.29, and with a mean phonon of 32 meV the length √(ħ/2mω) is 5.3 Å. The polaron is bound by 327 meV, and its mass is 200. The polaron's binding and mass count as no value, since so strongly coupled a carrier may well trap itself and hop, which a large polaron's model doesn't describe.", "Each band within 0.12 eV of an edge is calculated out to 0.4 Å⁻¹ from it, and interpolated smoothly between the calculated directions. The conductivity mass is from the carriers' mean squared speed in those bands, by Boltzmann's weights. Their kT is set to two fifths of the phonons' energy, so that a parabolic band's current would be carried at that energy.", "For the coupling and the range of masses, a band is taken as a parabola in each direction, which understates α and the polaron's mass where it flattens further out. Where it doesn't reach the phonons' energy, the parabola is fitted where it comes nearest to that, and is rough. In the coupling, a split-off band counts by its Boltzmann factor at 300 K, or is left out if it's over 0.04 eV away and flat in some direction. A polaron's mass is the conductivity mass times the factor that Feynman's whole solution gives for the ellipsoid that best fits its band.", "The remaining notes are on the crystal's structure and ground state.", "Learned potentials relaxed some other structures of this formula and put them higher, and DFT didn't calculate them, so one may still be lower."]}, "run_times": {"this_property": ["r²SCAN+rVV10 finite-difference Γ-point phonons with their ground state (24 atoms, 18 k-points): 2.4 min on 16 vCPUs (Intel Xeon).", "r²SCAN DFPT permittivity and Born charges with their ground state (24 atoms, 18 k-points, further k-points of its own for the field's response): 19 s on 16 vCPUs (AMD EPYC).", "r²SCAN+rVV10 single point with band energies, 2 runs (24 atoms, 18 k-points): 15 s (bands at 56 k-points) and 24 s (bands at 106 k-points) on 16 vCPUs (AMD EPYC).", "r²SCAN+rVV10 single point with band energies (24 atoms, 18 k-points, bands at 1 k-point): 23 s on 4 vCPUs (Intel Xeon).", "r²SCAN+rVV10 single point with band energies (24 atoms, 18 k-points, bands at 169 k-points): 29 s on 16 vCPUs (Intel Xeon).", "Together these used 63 vCPU-minutes."]}}